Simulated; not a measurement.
{"formula": "TiN", "space_group": "Fm-3m", "property": "Bader charges", "method": {"name": "r²SCAN, with Bader's analysis of the density", "program": "our DFT code", "known_error": "In our tests on over 100 crystals, our DFT code's and VASP's mean charges of an element differed by 0.01 e in the median, and by about 0.3 e at most, in perchlorates, where our DFT code's match a calculation with all the electrons."}, "notes": ["A Bader charge is not an oxidation state: in a salt it's usually smaller, and in an alloy it also counts how the atoms share the space.", "Our own script averages the atoms' charges, and gives any maximum of the density on a bond between two like atoms of a non-metal or metalloid to those atoms.", "Electrons between the atoms, as in an electride, count as an atom's unless the density has a maximum there."], "values": {"mean_charges_e": {"Ti": 1.84, "N": -1.84}, "mean_basin_volumes_Å3": {"Ti": 7.7, "N": 11.3}}, "structure": {"cell": {"a": 4.232}, "sites": [["Ti", "4a", 0, 0, 0], ["N", "4b", 0.5, 0.5, 0.5]], "relaxed_in": "r²SCAN", "starting_structure": "a measured one from the Crystallography Open Database"}, "ground_state": {"method": "r²SCAN", "program": "our DFT code", "energy_above_hull_meV_per_atom": 0, "magnetic_order": "none"}, "run_times": {"this_property": ["Our DFT code, r²SCAN single point with Bader charges (2 atoms, 22×22×22 k-mesh): 3 s on 4 vCPUs (AMD EPYC)."]}}